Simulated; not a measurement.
{"formula": "K2SrCdBiSb", "space_group": "Pmc2_1", "property": "orbital make-up of the electronic states", "method": {"name": "r²SCAN+rVV10, with Löwdin's projections of the states", "program": "our DFT code", "known_error": "In our tests on 61 crystals, our DFT code and VASP agreed within 0.05 eV on a centre and 1 point on a share nine times in ten, but another choice of orbitals often changes a share by 10 to 60% of itself, and typically moves a centre by 0.1 eV, or by 0.3 for an early metal's d and 0.7 for a metal's p."}, "notes": ["Our DFT code projects the states on free atoms' orbitals, made orthogonal by Löwdin's method, and our own script averages over energy, so counts and shares are approximate.", "A shell's centre is the mean energy of the middle 80% of its filled states, over all its element's atoms, and its marks are the means around their 10% and 90% points. Its count includes its share of the bonds, so a formally empty shell has one too.", "In our tests against measurement (in arXiv:1505.05245 and arXiv:2007.11150), r²SCAN put the d states of Zn and Cd 1.6 to 3.2 eV too high.", "Energies are from the valence-band top, and states are counted down to −17 eV. A shell may have gaps between its marks, so its centre is a mean and needn't be a level. Weight in a distant band can pull a mark far out, and the centre too.", "The shares of the highest filled and the lowest empty state are means over any states that are degenerate with them. Those within 0.3 eV can differ, since a flatter band nearby can outweigh that state.", "The empty d shell of Sr is projected on for the shares, and not for the counts.", "The d shell of Sr is wide enough to take in part of the neighbours' states, so its weight in the filled states can be too high.", "These states are calculated without spin–orbit coupling, which would split Bi 6p and Sb 5p, and could mix or swap the make-up of the band edges.", "The remaining notes are on the crystal's structure and ground state.", "The ground state's two gaps alone don't show whether spin–orbit coupling has inverted the bands.", "Without spin–orbit coupling, the gap in r²SCAN+rVV10 of a compound of Pb, Bi or Po can be far wider than the real one, as it is in PbTe and Bi₂Te₃.", "With spin–orbit coupling a gap in r²SCAN+rVV10 is usually too narrow, unless the bands are inverted, so it needn't be nearer the real one than the gap without."], "caution": "Some of these results are doubtful; see the notes after them.", "values": {"filled_shells": {"K 3p": {"electrons_per_atom": 6.0, "centre_eV": -15.08, "lower_mark_eV": -15.4, "upper_mark_eV": -14.8}, "Cd 4d": {"electrons_per_atom": 10.0, "centre_eV": -8.77, "lower_mark_eV": -9.2, "upper_mark_eV": -8.4}, "Bi 6s": {"electrons_per_atom": 1.8, "centre_eV": -10.16, "lower_mark_eV": -10.4, "upper_mark_eV": -8.3}, "Bi 6p": {"electrons_per_atom": 4.8, "centre_eV": -1.35, "lower_mark_eV": -3.1, "upper_mark_eV": -0.5}, "Sb 5s": {"electrons_per_atom": 1.8, "centre_eV": -8.5, "lower_mark_eV": -9.3, "upper_mark_eV": -6.7}, "Sb 5p": {"electrons_per_atom": 4.7, "centre_eV": -1.44, "lower_mark_eV": -3.2, "upper_mark_eV": -0.6}}, "shares_within_0.3_eV_of_the_valence_band_top_percent": {"Bi 6p": 55, "Sb 5p": 32, "Sr 4d": 7, "Cd 4d": 1, "the rest": 5}, "shares_within_0.3_eV_of_the_conduction_band_bottom_percent": {"Sb 5s": 13, "Sb 5p": 12, "Sr 4d": 10, "Bi 6p": 10, "Bi 6s": 4, "the rest": 50}, "shares_of_the_highest_filled_state_percent": {"Bi 6p": 50, "Sb 5p": 40, "Sr 4d": 5, "Cd 4d": 1, "the rest": 4}, "shares_of_the_lowest_empty_state_percent": {"Sb 5s": 17, "Sr 4d": 7, "Bi 6p": 7, "Sb 5p": 6, "Bi 6s": 6, "the rest": 56}}, "structure": {"cell": {"a": 4.98, "b": 9.884, "c": 8.285}, "sites": [["K", "2a", 0, 0.1587, 0], ["K", "2b", 0.5, 0.0754, 0.3212], ["Sr", "2a", 0, 0.4545, 0.3492], ["Cd", "2b", 0.5, 0.3208, 0.6917], ["Bi", "2b", 0.5, 0.3866, 0.0641], ["Sb", "2a", 0, 0.1846, 0.5939]], "relaxed_in": "r²SCAN+rVV10", "starting_structure": "a calculated one from the Open Quantum Materials Database"}, "ground_state": {"method": "r²SCAN+rVV10", "program": "our DFT code", "energy_above_hull_meV_per_atom": 5, "magnetic_order": "none"}, "notes_on_the_results": {"notes": ["The highest energy at which K 3p holds most of the states is −14.79 eV, and the next band begins 4.30 eV above that.", "At the conduction-band bottom the band is so light that few k-points lie near it, so the shares within 0.3 eV of it may be off by 10 points.", "The rest of the states lies in shells that aren't named, such as most elements' outer s, or in no orbital, as between the atoms. At the conduction-band bottom it is so large that the named shells are a poor description. Most metals' empty p shells aren't projected on, so their neighbours' counts and shares take in part of that weight."]}, "run_times": {"this_property": ["Our DFT code, r²SCAN+rVV10 single point with density of states, 2 runs (12 atoms, 72 k-points, 462-point k-mesh for the density of states): 37 to 87 s each on 16 vCPUs.", "Of these, the runs added for the analysis of the shells (methods run: r²SCAN+rVV10) used 23 vCPU-minutes.", "Of these, the runs added for the analysis of the band edges (methods run: r²SCAN+rVV10) used 9.9 vCPU-minutes.", "A calculation may also rest on runs that weren't added for it."]}}